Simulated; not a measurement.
{"formula": "MgTiF6", "space_group": "Fm-3m", "property": "phonon spectrum", "method": {"name": "harmonic phonons by finite displacements in r²SCAN", "program": "Our DFT code for the forces and phonopy 4.13 for the interpolation, with our own scripts for the force constants and sums", "known_error": "In our tests of r²SCAN, 11 of 136 crystals with a measured structure had an imaginary mode, and in 7 crystals whose lowest mode was at 20i to 73i cm⁻¹, VASP's lay within 9 cm⁻¹ of it."}, "notes": ["The force constants are from frozen waves at 8 distinct wavevectors, on a superlattice that is at least 21 Å across.", "The LO–TO splitting is from Born charges and ε∞ found by perturbation theory in our DFT code with r²SCAN.", "The optical frequencies at Γ are without the shift of the longitudinal modes.", "The zone's boundary is listed only where a wave doubles the cell.", "The dispersion's lines are in the reciprocal axes of the conventional cell, and run from Γ up to the wave that doubles the primitive cell. A point with * is interpolated, which is least sure for the lowest branches, and can make a real mode imaginary. At ζ = 0 the longitudinal modes have their shift for that direction.", "A negative frequency is an imaginary one.", "The remaining notes are on the crystal's structure and ground state.", "The gap of a halide in r²SCAN is typically 25 to 35% too narrow, by our tests."], "caution": "Some of these results are doubtful; see the notes after them.", "structure": {"cell": {"a": 7.688}, "sites": [["Mg", "4a", 0, 0, 0], ["Ti", "4b", 0.5, 0.5, 0.5], ["F", "24e", 0.2571, 0, 0]], "relaxed_in": "r²SCAN", "starting_structure": "a calculated one from the Alexandria database"}, "values": {"has_imaginary_modes": true, "most_imaginary_frequency_cm-1": -33, "most_imaginary_at": "Γ", "highest_frequency_cm-1": 738, "optical_frequencies_at_gamma_cm-1": [-33, -33, -33, 164, 164, 164, 247, 247, 247, 291, 291, 291, 403, 403, 403, 498, 498, 582, 582, 582, 681], "highest_longitudinal_frequency_at_gamma_cm-1": 738, "frequencies_at_zone_boundary_cm-1": {"X": [-33, 77, 77, 134, 153, 153, 170, 181, 181, 223, 231, 231, 245, 245, 295, 413, 413, 427, 499, 592, 592, 606, 617, 663], "L": [94, 101, 101, 111, 111, 132, 181, 198, 198, 264, 264, 265, 303, 303, 331, 331, 334, 379, 536, 536, 547, 547, 692, 731]}, "dispersion_cm-1": {"(ζ, 0, 0)": {"ζ = 0": [-34, -34, -34, 0, 0, 0, 164, 164, 164, 247, 247, 291, 291, 291, 314, 403, 403, 419, 498, 498, 582, 582, 681, 738], "ζ = 1/4*": [-33, 30, 30, 37, 37, 92, 165, 167, 167, 246, 246, 286, 286, 292, 322, 387, 405, 405, 498, 509, 583, 583, 682, 730], "ζ = 1/2": [-33, 57, 57, 91, 91, 154, 167, 173, 173, 241, 241, 272, 272, 293, 300, 366, 408, 408, 498, 532, 587, 587, 680, 703], "ζ = 3/4*": [-33, 73, 73, 133, 133, 163, 169, 180, 180, 234, 234, 236, 255, 255, 294, 404, 411, 411, 499, 566, 591, 591, 662, 670], "ζ = 1": [-33, 77, 77, 134, 153, 153, 170, 181, 181, 223, 231, 231, 245, 245, 295, 413, 413, 427, 499, 592, 592, 606, 617, 663]}, "(ζ, ζ, 0)": {"ζ = 0": [-34, -34, -34, 0, 0, 0, 164, 164, 164, 247, 247, 291, 291, 291, 314, 403, 403, 419, 498, 498, 582, 582, 681, 738], "ζ = 1/4*": [30, 42, 44, 58, 83, 104, 159, 169, 176, 245, 266, 281, 286, 287, 322, 373, 394, 407, 504, 514, 568, 584, 684, 732], "ζ = 1/2": [83, 88, 98, 99, 115, 158, 159, 177, 195, 235, 264, 271, 275, 298, 318, 332, 367, 415, 518, 536, 547, 595, 683, 710], "ζ = 3/4*": [57, 106, 120, 126, 132, 138, 175, 179, 183, 225, 246, 254, 257, 262, 284, 385, 397, 424, 515, 547, 575, 609, 662, 674], "ζ = 1": [-33, 77, 77, 134, 153, 153, 170, 181, 181, 223, 231, 231, 245, 245, 295, 413, 413, 427, 499, 592, 592, 606, 617, 663]}, "(ζ, ζ, ζ)": {"ζ = 0": [-34, -34, -34, 0, 0, 0, 164, 164, 164, 247, 247, 291, 291, 291, 314, 403, 403, 419, 498, 498, 582, 582, 681, 738], "ζ = 1/8*": [-11, 15, 15, 47, 47, 62, 161, 168, 168, 252, 252, 289, 289, 289, 316, 395, 395, 414, 503, 503, 578, 578, 683, 737], "ζ = 1/4": [52, 61, 61, 86, 86, 118, 153, 177, 177, 265, 265, 281, 281, 282, 322, 375, 375, 401, 514, 514, 569, 569, 686, 735], "ζ = 3/8*": [81, 89, 89, 107, 107, 141, 161, 190, 190, 270, 270, 272, 287, 287, 330, 349, 349, 386, 526, 526, 557, 557, 690, 732], "ζ = 1/2": [94, 101, 101, 111, 111, 132, 181, 198, 198, 264, 264, 265, 303, 303, 331, 331, 334, 379, 536, 536, 547, 547, 692, 731]}}, "density_of_states": {"bin_width_cm-1": 40, "percent_of_modes": [1, 4, 12, 9, 11, 3, 15, 7, 3, 5, 5, 0, 3, 6, 7, 1, 3, 4, 1], "percent_imaginary": 0.6}, "mean_frequency_cm-1": null, "zero_point_energy_meV_per_atom": null, "vibrational_entropy_J_per_K_mol_atoms": null, "isochoric_heat_capacity_J_per_K_mol_atoms": null}, "ground_state": {"method": "r²SCAN", "program": "our DFT code", "energy_above_hull_meV_per_atom": 0, "magnetic_order": "none"}, "notes_on_the_results": {"notes": ["There are imaginary modes at 3 of the 8 wavevectors that were calculated. The lowest calculated mode is 33i cm⁻¹ at Γ. It has 100% of its kinetic energy on F. F moves furthest. So the crystal would distort at 0 K, unless zero-point motion prevents it. Heat can make such a structure stable, which harmonic phonons can't show.", "The sums over the modes don't count as values, since they need every mode to be real. With every imaginary mode, which is 0.6% of all, taken as a real one of the same size, the sums over the zone give a mean frequency of 312 cm⁻¹, a zero-point energy of 58.1 meV per atom, and at 298 K an entropy of 23.2 and a heat capacity of 20.1 J/(K·mol of atoms). The lowest gap in the spectrum runs from 198 to 223 cm⁻¹."]}, "run_times": {"this_property": ["Our DFT code, r²SCAN single point, 5 runs (8 atoms, 256 k-points): 8 to 22 s each on 4 vCPUs (AMD EPYC), summing to 95 s.", "Our DFT code, r²SCAN single point, 27 runs: from 10 s (16 atoms, 128 k-points) to 28 s (32 atoms, 64 k-points) on 16 vCPUs (AMD EPYC), summing to 8.9 min.", "Our DFT code, r²SCAN DFPT permittivity and Born charges with their ground state (8 atoms, 5×5×5 k-mesh, further k-points of its own for the field's response): 12 s on 4 vCPUs (AMD EPYC).", "phonopy, phonon spectrum and thermal properties from given force constants (8 atoms): 3 s on 4 vCPUs (AMD EPYC).", "phonopy, phonon density of states from given force constants (8 atoms): 4 s on 4 vCPUs (AMD EPYC).", "phonopy, phonon dispersion from given force constants (8 atoms): 2 s on 4 vCPUs (AMD EPYC).", "Together these used 2.5 vCPU-hours."]}}